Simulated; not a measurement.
{"material": "amorphous Ti₆₄Hf₁₄Nb₁₃Si₉ oxide", "family": "optical oxide films and glasses", "design": {"base": "Ti", "second": "Nb", "second_percent": 13, "third": "Si", "third_percent": 9, "fourth": "Hf", "fourth_percent": 14}, "nominal_atomic_percent": {"Hf": 4.57, "Nb": 4.24, "O": 67.37, "Si": 2.94, "Ti": 20.88}, "method": "One cell of this glass, which learned potentials quenched from the melt and DFT then relaxed. One cell's values scatter about the glass's. Springs kept the hot anions from pairing. So fast a quench leaves more disorder than a real glass has, and the composition may really crystallise or unmix. VASP then calculated the cells in r²SCAN+rVV10 at one k-point, without spin. A cell counts as relaxed if no force is over 0.15 eV/Å. A learned potential proposes how the ions follow a strain or a field, and directions in which it slides are pinned. That can leave one cell's modulus a fifth too high. The moduli are Voigt's averages, an upper bound. Neighbours are counted within 1.32 times the cation's usual distance to its three nearest anions, and their means are over the cations. The mean bond length averages each kind of bond's median. The formation energy is from the elements' crystals and molecules, whose runs had their own cutoff and k-meshes, with no correction. The electrons' responses are plain r²SCAN's. The spectrum is of independent electrons on a finer mesh, with the empty bands raised by HSE06's shift. Tauc's line is fitted where α is 30,000 to 200,000 per cm, and no gap is given where it ends well below the cells' lowest transitions. The index is at 633 nm, from ε∞ in a finite field, with that spectrum's dispersion.", "check_against_measurements": {"summary": "Against measurements on dense films and bulk glasses of oxides and oxynitrides, this method's mean error, and its root-mean-square error in a change, were: density 1% low and 5% (45 cases); Young's modulus 18% low and 21% (29 cases); index 1% high and 3% (34 cases); dielectric constant κ 3% low and 37% (76 cases); Tauc gap 13% low and 23% (31 cases, and 1 with no value). Over amorphous materials of all sorts, they were 1% high and 2% for 50 bond lengths, and 1% high and 13% for 53 coordination numbers. No formation energy or thermal conductivity was compared.", "properties": {"density": {"bar": "met", "least_change_taken_as_resolved": "12%"}, "Young's modulus": {"bar": "missed, with an error in a change of 21% (23% among films), against a bar of 11% and 64% for predicting no change", "least_change_taken_as_resolved": "26%"}, "refractive index": {"bar": "missed, with an error in a change of 4.1% among films, against a bar of 3.5% and 19% for predicting no change", "least_change_taken_as_resolved": "7%"}, "dielectric constant κ": {"bar": "missed, with an error in a change of 37% (45% among films), against a bar of 15% and 90% for predicting no change", "least_change_taken_as_resolved": "57%"}, "Tauc gap": {"bar": "missed, with an error in a change of 23%, against a bar of 9% and 39% for predicting no change", "least_change_taken_as_resolved": "26%"}, "mean bond length": {"bar": "missed, with an error in a change of 2.7% among films, against a bar of 2% and 22% for predicting no change", "least_change_taken_as_resolved": "4%"}, "mean coordination number": {"bar": "missed, with an error in a change of 13% (15% among films), against a bar of 10% and 69% for predicting no change", "least_change_taken_as_resolved": "17%"}}}, "atoms_in_the_cell": {"Hf": 4, "Nb": 4, "O": 66, "Si": 3, "Ti": 21}, "density_g_per_cm3": 4.641, "youngs_modulus_gpa": 131.974, "mean_coordination": 5.656, "mean_bond_length_angstrom": 1.959, "formation_energy_ev_per_atom": -3.238, "bulk_modulus_gpa": 119.655, "shear_modulus_gpa": 50.136, "failures": [], "structure_from_the_learned_potential": {"cubic_cell_side_angstrom": 10.484, "positions_angstrom": {"Hf": [[2.243, 1.16, 7.263], [0.421, 9.931, 1.278], [0.215, 2.597, 3.93], [10.241, 6.685, 6.151]], "Nb": [[2.691, 4.322, 2.354], [2.543, 0.523, 3.827], [3.079, 4.275, 5.542], [5.736, 1.147, 1.838]], "O": [[1.795, 9.335, 4.12], [2.906, 2.043, 9.028], [5.432, 6.865, 7.984], [0.355, 4.407, 3.029], [6.692, 2.681, 0.872], [6.769, 8.66, 9.087], [0.701, 4.378, 8.982], [1.136, 0.968, 2.642], [8.984, 9.407, 0.635], [8.755, 6.483, 9.509], [5.674, 6.225, 2.582], [4.187, 0.61, 2.927], [1.521, 5.399, 6.606], [0.045, 8.726, 6.141], [0.566, 6.931, 4.15], [7.29, 0.971, 8.342], [1.346, 0.806, 0.162], [2.331, 2.893, 3.868], [1.944, 8.624, 1.867], [3.041, 7.458, 8.966], [9.211, 2.132, 2.733], [9.857, 3.255, 5.602], [8.081, 4.864, 2.688], [6.302, 7.184, 5.162], [2.706, 6.309, 1.92], [5.955, 0.584, 5.29], [7.0, 5.06, 7.701], [8.23, 7.373, 3.319], [1.001, 0.991, 5.188], [9.012, 0.365, 5.621], [1.988, 3.282, 0.884], [4.238, 5.531, 6.235], [5.793, 3.045, 9.054], [6.792, 10.211, 2.449], [1.83, 9.807, 7.782], [6.158, 0.41, 0.048], [6.994, 7.808, 1.081], [0.567, 7.137, 8.037], [6.577, 2.323, 3.19], [4.537, 1.155, 7.482], [0.926, 8.719, 10.138], [3.621, 7.703, 4.661], [0.248, 1.645, 7.668], [3.361, 0.364, 5.628], [7.519, 2.463, 6.198], [8.677, 1.307, 10.375], [1.407, 6.121, 10.307], [4.881, 9.06, 6.89], [4.494, 7.709, 0.478], [5.916, 5.625, 10.382], [4.483, 3.02, 5.395], [4.163, 9.994, 9.331], [9.955, 6.372, 1.395], [9.741, 9.528, 3.069], [3.572, 4.836, 8.717], [8.854, 3.94, 0.237], [2.66, 5.402, 4.106], [8.834, 3.024, 8.107], [9.292, 9.968, 8.353], [1.996, 3.073, 6.613], [4.034, 1.597, 0.587], [8.422, 7.47, 6.956], [8.853, 5.653, 4.956], [6.694, 4.431, 4.958], [4.329, 3.84, 2.216], [9.533, 5.109, 7.234]], "Si": [[2.459, 1.942, 0.111], [4.844, 0.079, 6.298], [5.751, 6.782, 1.061]], "Ti": [[7.902, 10.152, 9.641], [0.425, 8.927, 8.322], [2.279, 7.409, 3.502], [9.938, 5.449, 10.278], [8.111, 4.278, 6.297], [6.168, 2.446, 4.975], [8.024, 8.828, 2.186], [8.873, 1.192, 7.226], [4.817, 7.303, 6.034], [2.404, 7.541, 0.342], [9.746, 5.901, 3.108], [6.964, 5.995, 3.903], [5.387, 4.872, 8.789], [2.012, 5.803, 8.499], [0.234, 3.602, 7.369], [4.883, 1.288, 9.322], [10.366, 9.904, 4.821], [7.777, 2.607, 9.591], [7.461, 6.967, 8.264], [4.773, 8.383, 9.067], [8.094, 3.247, 1.919]]}}, "structure_relaxed_by_dft": {"cubic_cell_side_angstrom": 10.495, "positions_angstrom": {"Hf": [[2.232, 1.15, 7.226], [0.419, 9.931, 1.295], [0.203, 2.564, 3.959], [10.263, 6.695, 6.164]], "Nb": [[2.653, 4.339, 2.363], [2.568, 0.512, 3.837], [3.082, 4.266, 5.553], [5.743, 1.17, 1.824]], "O": [[1.806, 9.324, 4.134], [2.871, 2.03, 9.038], [5.45, 6.858, 7.99], [0.337, 4.384, 3.073], [6.708, 2.726, 0.875], [6.772, 8.686, 9.095], [0.713, 4.409, 8.985], [1.105, 0.942, 2.701], [8.991, 9.428, 0.629], [8.772, 6.478, 9.524], [5.687, 6.222, 2.572], [4.193, 0.596, 2.921], [1.542, 5.451, 6.612], [0.041, 8.735, 6.139], [0.555, 6.944, 4.154], [7.346, 0.977, 8.313], [1.321, 0.819, 0.203], [2.318, 2.886, 3.888], [1.95, 8.634, 1.876], [3.047, 7.493, 8.954], [9.204, 2.111, 2.758], [9.86, 3.24, 5.638], [8.095, 4.851, 2.702], [6.316, 7.185, 5.175], [2.707, 6.329, 1.95], [5.985, 0.595, 5.322], [7.019, 5.065, 7.708], [8.232, 7.358, 3.29], [1.044, 0.98, 5.225], [9.061, 0.401, 5.577], [1.943, 3.319, 0.876], [4.264, 5.518, 6.224], [5.792, 3.038, 9.045], [6.797, 10.231, 2.4], [1.842, 9.821, 7.795], [6.161, 0.513, 10.493], [6.999, 7.821, 1.06], [0.559, 7.157, 8.059], [6.568, 2.311, 3.182], [4.513, 1.156, 7.489], [0.936, 8.724, 10.162], [3.641, 7.69, 4.688], [0.244, 1.636, 7.674], [3.381, 0.319, 5.624], [7.525, 2.477, 6.213], [8.672, 1.315, 10.383], [1.437, 6.133, 10.317], [4.898, 9.068, 6.926], [4.492, 7.699, 0.467], [5.934, 5.625, 10.383], [4.477, 2.99, 5.397], [4.174, 10.015, 9.369], [9.997, 6.352, 1.405], [9.755, 9.502, 3.059], [3.584, 4.856, 8.71], [8.898, 3.937, 0.225], [2.633, 5.403, 4.131], [8.86, 3.035, 8.121], [9.321, 9.979, 8.371], [2.001, 3.098, 6.659], [4.001, 1.631, 0.604], [8.446, 7.483, 6.984], [8.862, 5.671, 4.966], [6.706, 4.425, 4.955], [4.29, 3.832, 2.249], [9.553, 5.116, 7.242]], "Si": [[2.424, 1.966, 0.118], [4.863, 0.079, 6.313], [5.759, 6.788, 1.049]], "Ti": [[7.915, 10.169, 9.625], [0.436, 8.947, 8.362], [2.277, 7.42, 3.533], [9.974, 5.446, 10.287], [8.119, 4.289, 6.315], [6.178, 2.47, 4.971], [8.03, 8.836, 2.165], [8.897, 1.224, 7.191], [4.834, 7.297, 6.051], [2.427, 7.554, 0.373], [9.753, 5.89, 3.12], [6.973, 6.005, 3.9], [5.393, 4.88, 8.787], [2.023, 5.84, 8.496], [0.221, 3.6, 7.399], [4.806, 1.317, 9.334], [10.392, 9.896, 4.81], [7.755, 2.596, 9.586], [7.479, 6.98, 8.29], [4.758, 8.405, 9.031], [8.142, 3.253, 1.894]]}}, "run_times": ["melt and quench on the learned potential PET-MAD-S 1.6 (with VASP's single points, to correct its pressure), 6 runs (98 to 101 atoms): 6,275 to 7,151 s each on 4 vCPUs (AMD EPYC).", "r²SCAN+rVV10 relaxation in VASP, 6 runs (98 to 101 atoms): 391 to 2,294 s each on 16 vCPUs (AMD EPYC, Intel Xeon).", "r²SCAN response to a field in VASP, 4 runs (98 to 101 atoms): 1,333 to 2,339 s each on 16 vCPUs (AMD EPYC, Intel Xeon).", "r²SCAN+rVV10 force constants in VASP, 4 runs (98 to 101 atoms): 576 to 2,647 s each on 16 vCPUs (AMD EPYC, Intel Xeon).", "r²SCAN+rVV10 elastic constants in VASP, 6 runs (98 to 101 atoms): 1,126 to 2,104 s each on 16 vCPUs (AMD EPYC, Intel Xeon).", "HSE06 levels in VASP, 4 runs (98 to 101 atoms): 230 to 402 s each on 16 vCPUs (AMD EPYC, Intel Xeon).", "r²SCAN optical spectrum in VASP, 4 runs (98 to 101 atoms): 640 to 1,251 s each on 16 vCPUs (AMD EPYC, Intel Xeon)."]}